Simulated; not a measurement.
{"step": "SiClF* → SiF* + Cl*", "face": "ZrSi₂(021)", "about": "Part of a network of reactions for the thermal atomic layer deposition of ZrSi2 on itself. The slab was cut from the crystal at rev-vdW-DF2's lattice (a = 3.698, b = 14.789, c = 3.674 Å), and is 8.9 Å thick, with its lowest 56% of atoms held and Si outermost. In rev-vdW-DF2 it had the lowest surface energy, by only 2.8%, of 36 endings of 9 low-index faces that aren't polar, each in its smallest cell, at chemical potentials midway between those of the film's equilibria with its two neighbouring solids. In rev-vdW-DF2's tests of this slab with Cl, CO and an adatom, a finer k-mesh than the energies' moved an energy of adsorption by up to 0.02 eV (1.3%), a wider cell (where the site was the same) by 0.03 eV (2.3%), and more held layers by 0.10 eV (7.1%), where the percentages are of those energies' mean size. By rev-vdW-DF2's static energies this ending would take up more Si even at the film's Si-poor limit, so a lone fragment here binds to a face that would probably be partly covered.", "method": "Plane-wave PAW DFT in our DFT code. rev-vdW-DF2 made the structures and vibrations, from starts that learned potentials proposed, and r²SCAN+rVV10, optB88-vdW and RPBE are single points on those structures. optB88-vdW is close kin to rev-vdW-DF2, so their agreement shows little, and RPBE has no dispersion, so it binds large fragments too weakly. A star marks what is adsorbed. Each fragment is alone in its cell on a clean face, where a film that grows is crowded and rough. Energies are electronic, with no zero-point energy unless they say so. The slab is Zr18Si36, with its lowest 30 atoms held, in a cell of 0.92 nm² by 25 Å, with a dipole correction. Its k-mesh is 2×2 shifted for structures and 3×3 for energies, which are extrapolated from a Gaussian smearing of 0.2 eV. Each energy had a search for lower electronic states. rev-vdW-DF2's also tested for a magnet, and the other methods have spin only where it found one. Wavenumbers are with the slab held still, so by the reduced mass the stretch of a bond to one of its atoms is too low, by up to about half where that atom is much the lighter. Reactants and products are each at their lowest found, and apart, from runs that aren't among those timed here. Atoms count as bonded within 1.22 times the sum of their covalent radii plus 0.1 Å, and hollows of different stacking aren't told apart.", "search": "The learned potential PET-MAD began 18 scans and 40 guesses with the bonds half made, and refined the lowest, which it also tried at 24 other places. Another learned potential climbed from 32 copies of the lowest tops. DFT tried 3 of the lowest paths, and a lower one may exist. Moves between sites and conformers are taken to be faster than the step. One calculator jumped between all these structures, which is the likely cause of any warning on its trajectory's energy.", "known_errors": ["Against 15 barriers of small molecules on Ru, Rh, Ir and NiAl, derived from measurements (three are those of functionals that match molecular beams, one of them RPBE), the mean absolute error was 0.41 eV (46% of the mean size) in rev-vdW-DF2, 0.50 (55%) in r²SCAN+rVV10, 0.35 (39%) in optB88-vdW and 0.16 (18%) in RPBE. On average rev-vdW-DF2 put the 7 from the gas 0.56 eV (77%) too low, the 5 splittings on the surface 0.29 eV (31%) too low and the 3 recombinations 0.28 eV (22%) too high. In rev-vdW-DF2, 29 differences between them of over 0.2 eV (0.87 on average) were 58% off, and 86% had the right sign. So rev-vdW-DF2 missed our pass mark (0.2 eV and 25%, with differences under 50% off and 85% right in sign). RPBE met it. Trends between faces are barely tested. No measured case had a halogen, a precursor or a large ligand, or was on Mo or a silicide.", "A random 162 steps were searched again on PET-MAD alone, about three times as hard and from another seed. In rev-vdW-DF2 its top was over 0.1 eV lower (about 14% of a typical barrier) in 24, and that much higher in 11. Only 10 of the lower ones were converged saddles that lead to the products, and those were at most 0.5 eV lower.", "As a test of the program alone, VASP made r²SCAN+rVV10 single points on the same structures for 1099 steps of smaller fragments without spin. Its barriers differed from our DFT code's by a mean 0.004 eV (0.6% of their mean size), and by at most 0.03."], "outcome": "The top is a saddle that was converged on DFT's forces, with a negative curvature along its mode. DFT relaxations from its two sides gave the structures before and after it. Those could stop at 0.05 eV/Å, so either may be a shelf and no true minimum. The saddle's mode hardly changes the reacting Si–Cl distance, so it's mainly another motion, such as a turn, a slide or an approach to the slab.", "top_above_the_reactants_eV": {"rev-vdW-DF2": 0.25, "r²SCAN+rVV10": 0.37, "optB88-vdW": 0.3, "RPBE": 0.38, "range": "0.13 eV, 40% of their mean size (0.12 eV without RPBE)"}, "reaction_energy_eV": {"rev-vdW-DF2": -0.76, "r²SCAN+rVV10": -0.76, "optB88-vdW": -0.66, "RPBE": -0.6, "range": "0.16 eV, 23% of their mean size (0.10 eV without RPBE)", "signs": "agree"}, "rates": {"about": "By transition-state theory, at kT/h over the highest in free energy of the top and the two sides, with no tunnelling, diffusion or count of equivalent paths. Where two fragments meet, a constant is per site, and is to be multiplied by both coverages. The adsorbate's atoms vibrate harmonically on a rigid slab, with imaginary modes and those under 50 cm⁻¹ raised to that, which understates the entropy of what is loosely bound.", "°C": [200, 300, 400], "forward": {"rev-vdW-DF2_zero_point_change_to_the_top_eV": -0.01, "rev-vdW-DF2_prefactor_over_the_top_at_300_°C_per_s": "1.5e+12", "log10_rate_constant_per_s": {"rev-vdW-DF2": [9.7, 10.1, 10.4], "r²SCAN+rVV10": [8.3, 9.0, 9.5], "optB88-vdW": [9.1, 9.7, 10.0], "RPBE": [8.3, 9.0, 9.4], "range": [1.4, 1.1, 1.0], "range_without_RPBE": [1.4, 1.1, 0.9]}}, "backward": {"rev-vdW-DF2_zero_point_change_to_the_top_eV": -0.01, "rev-vdW-DF2_prefactor_over_the_top_at_300_°C_per_s": "2.9e+12", "log10_rate_constant_per_s": {"rev-vdW-DF2": [1.8, 3.6, 5.0], "r²SCAN+rVV10": [0.5, 2.6, 4.1], "optB88-vdW": [2.3, 4.1, 5.3], "RPBE": [2.1, 3.9, 5.2], "range": [1.8, 1.5, 1.2], "range_without_RPBE": [1.8, 1.5, 1.2]}}}, "in_rev-vdW-DF2": {"apart": {"SiClF*": "Si to 2 Si and 1 Zr", "Cl*": "Cl to 1 Si and 1 Zr", "SiF*": "Si to 3 Si and 2 Zr"}, "along_the_path": {"before": {"eV_against_the_top_on_the_structures_mesh": -0.19, "parting_Si2–Cl3_Å": 2.08, "bonded": "Si to 2 Si and 1 Zr"}, "top": {"eV_against_the_top_on_the_structures_mesh": 0.0, "parting_Si2–Cl3_Å": 2.28, "bonded": "Si to 2 Si and 1 Zr; Cl to 1 Zr"}, "after": {"eV_against_the_top_on_the_structures_mesh": -0.08, "parting_Si2–Cl3_Å": 3.06, "bonded": "Si to 3 Si and 2 Zr; Cl to 1 Zr"}}, "at_the_top": {"bonds_to_the_slab_Å": {"Si2–Si(s)": [2.35, 2.51], "Si2–Zr(s)": [3.18], "Cl3–Zr(s)": [2.79]}, "own_bonds_Å": {"F1–Si2": 1.62, "Si2–Cl3": 2.28}, "bader_charge_e": -0.42, "bader_charges_e": {"F1": -0.86, "Si2": 1.14, "Cl3": -0.7}, "work_function_eV": {"clean": 4.95, "with_it": 5.26}, "d_band_centre_of_the_bonded_atoms_when_clean_eV": 1.31, "largest_move_of_a_slab_atom_Å": 0.24, "wavenumbers_cm-1": "18i 89 106 134 156 240 278 304 803", "structure_Å": "F1 0.00 0.00 2.38; Si2 -0.72 0.07 0.93; Cl3 -2.81 -0.21 1.79; Zr(s) -3.25 -0.19 -0.97; Si(s) 1.00 1.23 -0.48; Si(s) -0.89 -1.75 -0.55"}}, "run_times": ["a search for a fragment's poses with the learned potential PET-MAD (57 atoms): 261 s on 16 vCPUs (AMD EPYC).", "a search for a step's saddles with the learned potential PET-MAD (57 atoms): 190 s on 16 vCPUs (Intel Xeon).", "rev-vdW-DF2 search for a saddle and its ends in our DFT code, with the learned potential PET-MAD choosing the steps (57 atoms): 298 s on 16 vCPUs (AMD EPYC).", "rev-vdW-DF2 relaxation of a slab in our DFT code (54 atoms): 18 s on 16 vCPUs (AMD EPYC).", "rev-vdW-DF2 single point on a slab in our DFT code, with a search for lower electronic states, 3 runs (54 to 57 atoms): 11 to 398 s each on 16 vCPUs (AMD EPYC, Intel Xeon).", "r²SCAN+rVV10 single point on a slab in our DFT code, with a search for lower electronic states, 2 runs (54 to 57 atoms): 88 to 105 s each on 16 vCPUs (Intel Xeon).", "optB88-vdW single point on a slab in our DFT code, with a search for lower electronic states, 2 runs (54 to 57 atoms): 50 to 74 s each on 16 vCPUs (Intel Xeon).", "RPBE single point on a slab in our DFT code, with a search for lower electronic states, 2 runs (54 to 57 atoms): 16 to 57 s each on 16 vCPUs (AMD EPYC, Intel Xeon).", "searches for saddles and their ends with a learned potential, and not DFT (57 atoms): 12 s on one shared H100.", "rev-vdW-DF2 force constants of an adsorbate by finite differences in our DFT code (57 atoms): 533 s on 16 vCPUs (Intel Xeon)."]}